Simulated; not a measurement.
{"formula": "C6H11Cl5OZr", "space_group": "P-1", "property": "effective masses", "method": {"name": "r²SCAN+rVV10 without spin–orbit coupling or phonons, as the bare bands' conductivity masses, averaged over each edge's carriers at 300 K", "program": "The DFT code and BoltzTraP2 26.3.1"}, "notes": ["A carrier's mass is the harmonic mean over directions.", "The distance to the next band is the least at one k-point, among the states within 0.1 eV of the edge.", "A density-of-states mass gives the effective density of states at 300 K, and can lie under the conductivity mass where a band isn't parabolic.", "Values are capped at 50 mₑ. A heavier mass is only rough, and the interpolation's noise can make it far too light.", "Coordinates of k are in the reciprocal axes of the conventional cell.", "The remaining notes are on the crystal's structure and ground state.", "In a crystal of molecules, the gap in r²SCAN+rVV10 was typically 35 to 45% narrower than by G₀W₀ in our tests."], "values": {"electron_mass_mₑ": 8.5, "electron_masses_by_direction_mₑ": {"at 8° from [1−10]": 3.6, "at 21° from a": 15, "at 5° from the normal to the ab plane": "over 50"}, "electron_density_of_states_mass_mₑ": 8.7, "effective_density_of_conduction_states_at_300_K_per_cm3": 6.5e+20, "conduction_bottom_at": "near k = (−0.34, 0.21, 0.53)", "distance_to_the_next_conduction_band_eV": 0.0, "hole_mass_mₑ": 8.3, "hole_masses_by_direction_mₑ": {"at 15° from b": 5.9, "at 19° from a": 7.6, "at 19° from the normal to the ab plane": 17}, "hole_density_of_states_mass_mₑ": 6.3, "effective_density_of_valence_states_at_300_K_per_cm3": 3.9e+20, "valence_top_at": "zone-boundary point k = (0.5, 0.5, 0.5)", "distance_to_the_next_valence_band_eV": 0.0}, "structure": {"cell": {"a": 6.339, "b": 8.765, "c": 12.04, "alpha": 76.66, "beta": 86.94, "gamma": 77.48}, "sites": [["Zr", "2i", 0.1299, 0.3853, 0.1509], ["H", "2i", 0.0854, 0.4059, 0.5859], ["H", "2i", 0.1152, 0.1075, 0.6149], ["H", "2i", 0.2826, 0.404, 0.4773], ["H", "2i", 0.3078, 0.1037, 0.5044], ["H", "2i", 0.2877, 0.9147, 0.3588], ["H", "2i", 0.316, 0.4854, 0.5953], ["H", "2i", 0.309, 0.7046, 0.3807], ["H", "2i", 0.3696, 0.9745, 0.6405], ["H", "2i", 0.3606, 0.7882, 0.4944], ["H", "2i", 0.435, 0.0787, 0.8036], ["H", "2i", 0.4727, 0.2797, 0.7853], ["C", "2i", 0.1542, 0.2593, 0.8059], ["C", "2i", 0.2591, 0.3898, 0.5693], ["C", "2i", 0.2877, 0.0946, 0.5962], ["C", "2i", 0.3728, 0.2041, 0.7631], ["C", "2i", 0.3812, 0.2239, 0.6297], ["C", "2i", 0.3791, 0.7973, 0.4025], ["O", "2i", 0.0802, 0.3986, 0.8093], ["Cl", "2i", 0.0074, 0.8809, 0.1529], ["Cl", "2i", 0.0158, 0.7742, 0.691], ["Cl", "2i", 0.2008, 0.5993, 0.9715], ["Cl", "2i", 0.3386, 0.1793, 0.0673], ["Cl", "2i", 0.4116, 0.4351, 0.2503]], "relaxed_in": "r²SCAN+rVV10", "starting_structure": "a measured one from the Crystallography Open Database"}, "ground_state": {"method": "r²SCAN+rVV10", "program": "dft", "energy_above_hull_meV_per_atom": 69, "magnetic_order": "none"}, "notes_on_the_results": {"notes": ["Electrons, whose edge lies at a point near k = (−0.34, 0.21, 0.53): 3.64 mₑ at 8° from [1−10], 15.2 at 21° from a and 72 at 5° from the normal to the ab plane, with a harmonic mean of 8.47. Their density-of-states mass, with all bands and valleys, is 8.73 mₑ. At the edge's own wavevector, the next band lies 0.11 eV higher. Among the states within 0.1 eV of the edge, that vertical distance falls to zero."], "on_the_method": {"known_error": "We have no test on crystals of molecules or on bands as narrow as its electrons' and holes', whose masses depend strongly on the functional, and whose real carriers often hop as small polarons."}}, "run_times": {"this_property": ["r²SCAN+rVV10 single point with band energies, 6 runs (48 atoms, 18 k-points): from 6 s (bands at 1 k-point) to 96 s (bands at 320 k-points) on 16 vCPUs, summing to 4.3 min.", "BoltzTraP2, band interpolation and Boltzmann transport (48 atoms, 13 bands, 520 irreducible k-points): 10 s on 4 vCPUs (AMD EPYC).", "Together these used 69 vCPU-minutes."]}}